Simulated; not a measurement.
{"series": "Knocking atoms off bare Al(111), then modified (added O: 9 in the cell, or 10.9 per nm²), along the normal", "what_changes": "the kicked atoms", "about": "These values are gathered from the members' own records, and the series may have further members that aren't given here. A pair of members is compared in the methods that have both. The methods disagree on it if two put it in opposite orders, each by more than any stated margin, and it's otherwise too close to tell if one is within that margin. Signs are counted likewise. A percentage is null where the mean size is within the margin. Agreement between methods doesn't show that they're right.", "quantities": [{"quantity": "the least kick that takes it off, in eV", "methods_and_checks": ["Molecular dynamics in r²SCAN in VASP, on few k-points, with each threshold found to within 3%. Where surfaces are compared, each has one site, chosen for its few bonds to the host, and beside a foreign atom if any is. It needn't be the easiest site. A group's atoms all get the same velocity, and the threshold for a recoil of just one of them could be quite different. A sample was searched again in other functionals. Three thresholds in r²SCAN were checked against electron-beam damage. A threshold's largest part is the energy to free an atom, which was checked by 24 elements' cohesive energies, without zero-point or spin–orbit terms. In r²SCAN those are a mean of 0.36 eV (6%) off, and the differences between elements 0.51 eV (25%), of which 94% have the right sign. The three thresholds meet the marks that were set beforehand, but those differences miss theirs, of 20%, so a comparison between elemental solids is rough."], "members": [{"member": "Al from atom 48, with 12 bonds to Al and O", "r²SCAN": 9.03}, {"member": "O from atom 63, with 3 bonds to Al", "r²SCAN": 10.6}]}, {"quantity": "the frozen removal energy, in eV", "methods_and_checks": ["In VASP, on few k-points. The energy to take the kicked atoms far away with every atom frozen, theirs and the slab's, as single points on the r²SCAN structure. The slab and the free atoms are each neutral, and each the lowest that a few starting spins led to. The other methods start from r²SCAN's electronic states, and only rVV10 has long-range dispersion. Nothing relaxes, so it's more than a desorption energy. It can't be measured."], "members": [{"member": "Al from atom 48, with 12 bonds to Al and O", "r²SCAN": 8.03, "r²SCAN+rVV10": 8.22, "PBEsol": 7.85, "RPBE": 6.62}, {"member": "O from atom 63, with 3 bonds to Al", "r²SCAN": 8.45, "r²SCAN+rVV10": 8.53, "PBEsol": 8.69, "RPBE": 7.72}], "agreement": {"margin": 0.1, "all methods": {"on_each_member's_sign": {"agree": 2, "disagree": 0}, "on_each_pair's_order": {"agree": 1, "disagree": 0}}, "r²SCAN+rVV10 against r²SCAN": {"on_each_member's_sign": {"agree": 2, "disagree": 0}, "on_each_pair's_order": {"agree": 1, "disagree": 0}, "mean_difference": 0.135, "mean_absolute_difference_as_percent_of_the_mean_size": 1.6, "mean_absolute_difference_in_changes_between_members_as_percent_of_their_mean_size": 26.2}, "PBEsol against r²SCAN": {"on_each_member's_sign": {"agree": 2, "disagree": 0}, "on_each_pair's_order": {"agree": 1, "disagree": 0}, "mean_difference": 0.03, "mean_absolute_difference_as_percent_of_the_mean_size": 2.5, "mean_absolute_difference_in_changes_between_members_as_percent_of_their_mean_size": 100.0}, "RPBE against r²SCAN": {"on_each_member's_sign": {"agree": 2, "disagree": 0}, "on_each_pair's_order": {"agree": 1, "disagree": 0}, "mean_difference": -1.07, "mean_absolute_difference_as_percent_of_the_mean_size": 13.0, "mean_absolute_difference_in_changes_between_members_as_percent_of_their_mean_size": 161.9}}}]}